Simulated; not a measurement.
{"formula": "SrGe2", "space_group": "P-3m1", "property": "relaxed structure and ground state", "method": {"name": "PBEsol", "program": "VASP 6.6.1", "in_general": "The crystal is relaxed with density functional theory in VASP, a plane-wave PAW code, using PBEsol, a GGA functional, with spin. DFT starts from a learned potential's guess (PET-MAD or PET-OMat) where that lies near the starting structure, and from the starting structure too where the guess goes far. A few collinear magnetic orders are tried wherever a moment survives, and the relaxation keeps the starting symmetry unless such an order lowers it. All this is at 0 K, for perfectly ordered crystals, without zero-point energy, spin–orbit coupling, a Hubbard U or long-range dispersion forces. VASP gives the energies, forces and stresses, and our own optimiser moves the atoms and the cell, with the stress corrected for the finite cutoff."}, "structure": {"cell": {"a": 4.111, "c": 5.069}, "sites": [["Sr", "1a", 0, 0, 0], ["Ge", "2d", "1/3", "2/3", 0.4033]], "relaxed_in": "PBEsol", "starting_structure": "a measured one from the Crystallography Open Database", "before_relaxation": {"space_group": "P-3m1", "cell": {"a": 4.104, "c": 5.165}, "sites": [["Sr", "1a", 0, 0, 0], ["Ge", "2d", "1/3", "2/3", 0.406]]}}, "values": {"volume_Å3_per_atom": 24.74, "density_g_per_cm3": 5.21, "formation_energy_eV_per_atom": -0.539, "band_gap_eV": 0.0, "magnetic_order": "none"}, "measured": ["Measured at an unlisted temperature: a = 4.104 Å and c = 5.165 Å (Zeitschrift für Naturforschung B 34, 524, 1979; COD 7221212). That crystal was made under high pressure. The relaxed volume is 1.5% smaller. In the measured cell, the relaxed fractional coordinates put every atom within 0.02 Å of its measured place."], "notes_on_the_results": {"notes": ["Relaxed SrGe₂: space group P-3m1, 3 atoms in the primitive cell, 24.74 Å³ per atom, 5.21 g/cm³", "Neighbours: Sr has 6 Ge at 3.13 Å [octahedron, angles 82 to 98°]. Ge has 3 Ge at 2.57 Å and 3 Sr at 3.13 Å.", "Formation energy: −0.539 eV per atom, from fcc Sr (space group Fm-3m) and Ge (space group Fd-3m).", "Magnetism: no moments survive from a start with parallel spins.", "Band gap (PBEsol): none, as the valence and conduction bands overlap, by at least 0.49 eV. The density of states at the Fermi level, averaged over about 0.1 eV, is 0.14 per eV per atom."]}, "run_times": {"this_calculation": ["VASP, PBEsol single point (3 atoms, 72 k-points, spin-polarised, light settings): 17 s on 16 vCPUs (AMD EPYC).", "The learned potential PET-OMat, finite-difference Hessian to precondition DFT's relaxation, 3 runs (3 atoms): 9 to 11 s each on 4 vCPUs (Intel Xeon), summing to 30 s.", "VASP, PBEsol relaxation, 3 runs (3 atoms): from 28 s (288 k-points, 4 steps) to 2.0 min (1,764 k-points, 4 steps) on 16 vCPUs, summing to 3.1 min.", "VASP, PBEsol single point with band energies (3 atoms, 800 k-points, bands at 845 k-points): 1.7 min on 16 vCPUs (AMD EPYC).", "Together these used 84 vCPU-minutes."]}}